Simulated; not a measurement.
{"series": "Responses to fields and strains: Wurtzites with 3 Ca on cation sites and 1 anion vacancy, in a cell of 48 formula units, stress-free", "what_changes": "the host", "about": "These values are gathered from the members' own records, and the series may have further members that aren't given here. A pair of members is compared in the methods that have both. The methods disagree on it if two put it in opposite orders, each by more than any stated margin, and it's otherwise too close to tell if one is within that margin. Signs are counted likewise. A percentage is null where the mean size is within the margin. Agreement between methods doesn't show that they're right.", "quantities": [{"quantity": "the wurtzite phase's static permittivity along c", "methods_and_checks": [{"for": ["AlN", "Al0.75Sc0.25N", "Al0.67Sc0.33N"], "about": "DFT, for one domain at 0 K, from structures that the learned potential PET-MAD proposed. Each functional has its own relaxations. Against measurements, the static permittivity of stress-free cells in r²SCAN+rVV10 had errors of −35 to +15% (9 values) in AlN and its alloys."}, {"for": ["GaN"], "about": "DFT, for one domain at 0 K, from structures that the learned potential PET-MAD proposed. Each functional has its own relaxations. Against measurements, the static permittivity of stress-free cells in r²SCAN+rVV10 had errors of +0 to +1% (2 values) in GaN."}], "members": [{"member": "AlN", "r²SCAN+rVV10": 11.14, "r²SCAN": 10.84, "PBEsol": 11.95, "LDA": 11.44, "HSE06": 10.73}, {"member": "GaN", "r²SCAN+rVV10": 11.35, "r²SCAN": 11.37, "PBEsol": 12.11, "LDA": 11.69, "HSE06": 10.86}, {"member": "Al0.75Sc0.25N", "r²SCAN+rVV10": 14.23, "r²SCAN": 14.75, "PBEsol": 15.28, "LDA": 14.81, "HSE06": 14.38}, {"member": "Al0.67Sc0.33N", "r²SCAN+rVV10": 13.95, "r²SCAN": 14.06, "PBEsol": 15.05, "LDA": 14.72, "HSE06": 13.87}], "agreement": {"margin": 0.05, "all methods": {"on_each_member's_sign": {"agree": 4, "disagree": 0}, "on_each_pair's_order": {"agree": 6, "disagree": 0}}, "r²SCAN against r²SCAN+rVV10": {"on_each_member's_sign": {"agree": 4, "disagree": 0}, "on_each_pair's_order": {"agree": 6, "disagree": 0}, "mean_difference": 0.0875, "mean_absolute_difference_as_percent_of_the_mean_size": 1.9, "mean_absolute_difference_in_changes_between_members_as_percent_of_their_mean_size": 21.5}, "PBEsol against r²SCAN+rVV10": {"on_each_member's_sign": {"agree": 4, "disagree": 0}, "on_each_pair's_order": {"agree": 6, "disagree": 0}, "mean_difference": 0.93, "mean_absolute_difference_as_percent_of_the_mean_size": 7.3, "mean_absolute_difference_in_changes_between_members_as_percent_of_their_mean_size": 10.6}, "LDA against r²SCAN+rVV10": {"on_each_member's_sign": {"agree": 4, "disagree": 0}, "on_each_pair's_order": {"agree": 6, "disagree": 0}, "mean_difference": 0.498, "mean_absolute_difference_as_percent_of_the_mean_size": 3.9, "mean_absolute_difference_in_changes_between_members_as_percent_of_their_mean_size": 13.9}, "HSE06 against r²SCAN+rVV10": {"on_each_member's_sign": {"agree": 4, "disagree": 0}, "on_each_pair's_order": {"agree": 6, "disagree": 0}, "mean_difference": -0.208, "mean_absolute_difference_as_percent_of_the_mean_size": 2.2, "mean_absolute_difference_in_changes_between_members_as_percent_of_their_mean_size": 19.0}}}, {"quantity": "the wurtzite phase's e33, in C/m²", "methods_and_checks": [{"for": ["AlN", "Al0.75Sc0.25N", "Al0.67Sc0.33N"], "about": "DFT, for one domain at 0 K, from structures that the learned potential PET-MAD proposed. Each functional has its own relaxations. Against measurements, the constants e of stress-free cells in r²SCAN+rVV10 had errors of −13 to +24% (14 values) in AlN and its alloys."}, {"for": ["GaN"], "about": "DFT, for one domain at 0 K, from structures that the learned potential PET-MAD proposed. Each functional has its own relaxations. This quantity wasn't checked against measurements in GaN."}], "members": [{"member": "AlN", "r²SCAN+rVV10": 2.35, "r²SCAN": 2.18, "PBEsol": 2.4, "LDA": 2.31, "HSE06": 2.25}, {"member": "GaN", "r²SCAN+rVV10": 1.08, "r²SCAN": 0.99, "PBEsol": 1.03, "LDA": 1.11, "HSE06": 1.03}, {"member": "Al0.75Sc0.25N", "r²SCAN+rVV10": 2.57, "r²SCAN": 2.76, "PBEsol": 2.67, "LDA": 2.69, "HSE06": 2.75}, {"member": "Al0.67Sc0.33N", "r²SCAN+rVV10": 2.47, "r²SCAN": 2.43, "PBEsol": 2.64, "LDA": 2.72, "HSE06": 2.52}], "agreement": {"margin": 0.015, "all methods": {"on_each_member's_sign": {"agree": 4, "disagree": 0}, "on_each_pair's_order": {"agree": 5, "disagree": 1}}, "r²SCAN against r²SCAN+rVV10": {"on_each_member's_sign": {"agree": 4, "disagree": 0}, "on_each_pair's_order": {"agree": 6, "disagree": 0}, "mean_difference": -0.0275, "mean_absolute_difference_as_percent_of_the_mean_size": 5.8, "mean_absolute_difference_in_changes_between_members_as_percent_of_their_mean_size": 24.6}, "PBEsol against r²SCAN+rVV10": {"on_each_member's_sign": {"agree": 4, "disagree": 0}, "on_each_pair's_order": {"agree": 6, "disagree": 0}, "mean_difference": 0.0675, "mean_absolute_difference_as_percent_of_the_mean_size": 4.4, "mean_absolute_difference_in_changes_between_members_as_percent_of_their_mean_size": 15.5}, "LDA against r²SCAN+rVV10": {"on_each_member's_sign": {"agree": 4, "disagree": 0}, "on_each_pair's_order": {"agree": 5, "disagree": 1}, "mean_difference": 0.09, "mean_absolute_difference_as_percent_of_the_mean_size": 5.2, "mean_absolute_difference_in_changes_between_members_as_percent_of_their_mean_size": 20.9}, "HSE06 against r²SCAN+rVV10": {"on_each_member's_sign": {"agree": 4, "disagree": 0}, "on_each_pair's_order": {"agree": 6, "disagree": 0}, "mean_difference": 0.02, "mean_absolute_difference_as_percent_of_the_mean_size": 4.5, "mean_absolute_difference_in_changes_between_members_as_percent_of_their_mean_size": 20.5}}}, {"quantity": "the wurtzite phase's d33 with its plane clamped, in pm/V", "methods_and_checks": [{"for": ["AlN", "Al0.75Sc0.25N", "Al0.67Sc0.33N"], "about": "DFT, for one domain at 0 K, from structures that the learned potential PET-MAD proposed. Each functional has its own relaxations. Against measurements, the constants d of stress-free cells in r²SCAN+rVV10 had errors of −22 to +28% (9 values) in AlN and its alloys."}, {"for": ["GaN"], "about": "DFT, for one domain at 0 K, from structures that the learned potential PET-MAD proposed. Each functional has its own relaxations. This quantity wasn't checked against measurements in GaN."}], "members": [{"member": "AlN", "r²SCAN+rVV10": 8.33, "r²SCAN": 7.61, "PBEsol": 9.19, "LDA": 8.11, "HSE06": 8.0}, {"member": "GaN", "r²SCAN+rVV10": 3.25, "r²SCAN": 3.0, "PBEsol": 3.28, "LDA": 3.31, "HSE06": 3.1}, {"member": "Al0.75Sc0.25N", "r²SCAN+rVV10": 12.36, "r²SCAN": 14.47, "PBEsol": 14.12, "LDA": 13.36, "HSE06": 14.17}, {"member": "Al0.67Sc0.33N", "r²SCAN+rVV10": 12.32, "r²SCAN": 12.19, "PBEsol": 14.74, "LDA": 14.57, "HSE06": 12.85}], "agreement": {"margin": 0.05, "all methods": {"on_each_member's_sign": {"agree": 4, "disagree": 0}, "on_each_pair's_order": {"agree": 5, "disagree": 1}}, "r²SCAN against r²SCAN+rVV10": {"on_each_member's_sign": {"agree": 4, "disagree": 0}, "on_each_pair's_order": {"agree": 5, "disagree": 0, "too_close_to_tell": 1}, "mean_difference": 0.253, "mean_absolute_difference_as_percent_of_the_mean_size": 8.9, "mean_absolute_difference_in_changes_between_members_as_percent_of_their_mean_size": 27.5}, "PBEsol against r²SCAN+rVV10": {"on_each_member's_sign": {"agree": 4, "disagree": 0}, "on_each_pair's_order": {"agree": 5, "disagree": 0, "too_close_to_tell": 1}, "mean_difference": 1.27, "mean_absolute_difference_as_percent_of_the_mean_size": 14.0, "mean_absolute_difference_in_changes_between_members_as_percent_of_their_mean_size": 25.8}, "LDA against r²SCAN+rVV10": {"on_each_member's_sign": {"agree": 4, "disagree": 0}, "on_each_pair's_order": {"agree": 5, "disagree": 0, "too_close_to_tell": 1}, "mean_difference": 0.772, "mean_absolute_difference_as_percent_of_the_mean_size": 9.7, "mean_absolute_difference_in_changes_between_members_as_percent_of_their_mean_size": 26.7}, "HSE06 against r²SCAN+rVV10": {"on_each_member's_sign": {"agree": 4, "disagree": 0}, "on_each_pair's_order": {"agree": 5, "disagree": 0, "too_close_to_tell": 1}, "mean_difference": 0.465, "mean_absolute_difference_as_percent_of_the_mean_size": 7.8, "mean_absolute_difference_in_changes_between_members_as_percent_of_their_mean_size": 22.7}}}, {"quantity": "the wurtzite phase's thickness coupling kt², in %", "methods_and_checks": [{"for": ["AlN", "Al0.75Sc0.25N", "Al0.67Sc0.33N"], "about": "DFT, for one domain at 0 K, from structures that the learned potential PET-MAD proposed. Each functional has its own relaxations. Against measurements, the coupling of stress-free cells in r²SCAN+rVV10 had errors of −4 to +94% (7 values) in AlN and its alloys."}, {"for": ["GaN"], "about": "DFT, for one domain at 0 K, from structures that the learned potential PET-MAD proposed. Each functional has its own relaxations. This quantity wasn't checked against measurements in GaN."}], "members": [{"member": "AlN", "r²SCAN+rVV10": 16.6, "r²SCAN": 14.7, "PBEsol": 17.2, "LDA": 15.6, "HSE06": 16.0}, {"member": "GaN", "r²SCAN+rVV10": 3.4, "r²SCAN": 2.9, "PBEsol": 3.1, "LDA": 3.4, "HSE06": 3.2}, {"member": "Al0.75Sc0.25N", "r²SCAN+rVV10": 20.2, "r²SCAN": 23.5, "PBEsol": 21.8, "LDA": 21.5, "HSE06": 23.4}, {"member": "Al0.67Sc0.33N", "r²SCAN+rVV10": 19.8, "r²SCAN": 19.2, "PBEsol": 22.6, "LDA": 23.3, "HSE06": 20.9}], "agreement": {"margin": 0.15, "all methods": {"on_each_member's_sign": {"agree": 4, "disagree": 0}, "on_each_pair's_order": {"agree": 5, "disagree": 1}}, "r²SCAN against r²SCAN+rVV10": {"on_each_member's_sign": {"agree": 4, "disagree": 0}, "on_each_pair's_order": {"agree": 6, "disagree": 0}, "mean_difference": 0.075, "mean_absolute_difference_as_percent_of_the_mean_size": 10.5, "mean_absolute_difference_in_changes_between_members_as_percent_of_their_mean_size": 29.3}, "PBEsol against r²SCAN+rVV10": {"on_each_member's_sign": {"agree": 4, "disagree": 0}, "on_each_pair's_order": {"agree": 5, "disagree": 1}, "mean_difference": 1.18, "mean_absolute_difference_as_percent_of_the_mean_size": 8.8, "mean_absolute_difference_in_changes_between_members_as_percent_of_their_mean_size": 19.2}, "LDA against r²SCAN+rVV10": {"on_each_member's_sign": {"agree": 4, "disagree": 0}, "on_each_pair's_order": {"agree": 5, "disagree": 1}, "mean_difference": 0.95, "mean_absolute_difference_as_percent_of_the_mean_size": 9.7, "mean_absolute_difference_in_changes_between_members_as_percent_of_their_mean_size": 27.6}, "HSE06 against r²SCAN+rVV10": {"on_each_member's_sign": {"agree": 4, "disagree": 0}, "on_each_pair's_order": {"agree": 6, "disagree": 0}, "mean_difference": 0.875, "mean_absolute_difference_as_percent_of_the_mean_size": 8.5, "mean_absolute_difference_in_changes_between_members_as_percent_of_their_mean_size": 23.7}}}, {"quantity": "the wurtzite phase's C33, in GPa", "methods_and_checks": [{"for": ["AlN", "Al0.75Sc0.25N", "Al0.67Sc0.33N"], "about": "DFT, for one domain at 0 K, from structures that the learned potential PET-MAD proposed. Each functional has its own relaxations. Against measurements, the stiffness of stress-free cells in r²SCAN+rVV10 had errors of −16 to +14% (19 values) in AlN and its alloys."}, {"for": ["GaN"], "about": "DFT, for one domain at 0 K, from structures that the learned potential PET-MAD proposed. Each functional has its own relaxations. Against measurements, the stiffness of stress-free cells in r²SCAN+rVV10 had errors of −2 to +5% (5 values) in GaN."}], "members": [{"member": "AlN", "r²SCAN+rVV10": 283.0, "r²SCAN": 287.0, "PBEsol": 261.0, "LDA": 285.0, "HSE06": 282.0}, {"member": "GaN", "r²SCAN+rVV10": 332.0, "r²SCAN": 329.0, "PBEsol": 314.0, "LDA": 336.0, "HSE06": 331.0}, {"member": "Al0.75Sc0.25N", "r²SCAN+rVV10": 208.0, "r²SCAN": 191.0, "PBEsol": 189.0, "LDA": 201.0, "HSE06": 194.0}, {"member": "Al0.67Sc0.33N", "r²SCAN+rVV10": 201.0, "r²SCAN": 200.0, "PBEsol": 179.0, "LDA": 187.0, "HSE06": 196.0}], "agreement": {"margin": 1.5, "all methods": {"on_each_member's_sign": {"agree": 4, "disagree": 0}, "on_each_pair's_order": {"agree": 5, "disagree": 1}}, "r²SCAN against r²SCAN+rVV10": {"on_each_member's_sign": {"agree": 4, "disagree": 0}, "on_each_pair's_order": {"agree": 5, "disagree": 1}, "mean_difference": -4.25, "mean_absolute_difference_as_percent_of_the_mean_size": 2.4, "mean_absolute_difference_in_changes_between_members_as_percent_of_their_mean_size": 13.9}, "PBEsol against r²SCAN+rVV10": {"on_each_member's_sign": {"agree": 4, "disagree": 0}, "on_each_pair's_order": {"agree": 6, "disagree": 0}, "mean_difference": -20.2, "mean_absolute_difference_as_percent_of_the_mean_size": 7.9, "mean_absolute_difference_in_changes_between_members_as_percent_of_their_mean_size": 3.2}, "LDA against r²SCAN+rVV10": {"on_each_member's_sign": {"agree": 4, "disagree": 0}, "on_each_pair's_order": {"agree": 6, "disagree": 0}, "mean_difference": -3.75, "mean_absolute_difference_as_percent_of_the_mean_size": 2.6, "mean_absolute_difference_in_changes_between_members_as_percent_of_their_mean_size": 13.5}, "HSE06 against r²SCAN+rVV10": {"on_each_member's_sign": {"agree": 4, "disagree": 0}, "on_each_pair's_order": {"agree": 5, "disagree": 1}, "mean_difference": -5.25, "mean_absolute_difference_as_percent_of_the_mean_size": 2.1, "mean_absolute_difference_in_changes_between_members_as_percent_of_their_mean_size": 9.2}}}]}